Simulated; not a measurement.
{"formula": "Ta3SiN4", "space_group": "Pm-3m", "property": "electron–phonon coupling and superconductivity", "method": {"name": "An attempt at harmonic phonons and their coupling to the electrons by linear response in PBEsol, with spin–orbit coupling", "program": "dft", "known_error": "In our tests on 11 heavy superconductors it gave 0.4 to 3.4 times the measured transition temperatures, and typically 0.8 times."}, "notes": ["The second relaxation has no spin–orbit coupling.", "It's in PBEsol since the DFT code's linear response in r²SCAN doesn't take spin–orbit coupling."], "values": {"electron_phonon_coupling_lambda": null, "superconducting_temperature_K": null}, "structure": {"cell": {"a": 4.391}, "sites": [["Ta", "3c", 0, 0.5, 0.5], ["Si", "1a", 0, 0, 0], ["N", "1b", 0.5, 0.5, 0.5], ["N", "3d", 0.5, 0, 0]], "relaxed_in": "r²SCAN", "starting_structure": "an ordered model of a disordered alloy, made by putting other elements into a structure from the Materials Project or the Crystallography Open Database and relaxing it with the learned potential PET-OMat"}, "ground_state": {"method": "r²SCAN", "program": "dft", "energy_above_hull_meV_per_atom": 782, "magnetic_order": "none"}, "notes_on_the_results": {"notes": ["No value is given. In PBEsol it has an imaginary harmonic phonon, of 46.8i meV at Γ. The crystal may distort, or be held by its atoms' own motion, or the functional may be wrong. Over the three modes of that frequency, N has 92% of the atoms' mean square displacement. Of the mean square motion between N and its nearest neighbours (Ta and Si), 45% is along the bonds and the rest across them. The run stops at the first phonon past about 2.5i meV, so any that it hadn't reached may be more strongly imaginary. For the linear response, the crystal was first relaxed again in PBEsol, where its volume is 1.5% smaller."]}, "run_times": {"this_property": ["PBEsol single point, 2 runs (8 atoms): 4 s (108 k-points) and 6 s (11×11×11 k-mesh) on 4 vCPUs (AMD EPYC).", "PBEsol relaxation (8 atoms, 500 k-points, 5 steps): 6 s on 4 vCPUs (AMD EPYC).", "PBEsol+SOC DFPT electron–phonon coupling with its ground state, Boltzmann resistivity and Eliashberg equations, stopped early after an imaginary phonon (8 atoms, 9×9×9 k-mesh, 3×3×3 q-mesh): 70 s on 60 vCPUs (Intel Xeon).", "Together these used 71 vCPU-minutes."]}}